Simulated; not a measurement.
{"formula": "ZrTaAg", "space_group": "P4/nmm", "property": "electric field gradients and quadrupole couplings", "method": {"name": "r²SCAN", "program": "dft", "known_error": "In our tests on 74 crystals, 83 quadrupole couplings of various elements lay typically 10% from the measured ones, and within 25% four times in five, though small ones can be far off."}, "notes": ["The gradients are for atoms at rest. Vzz is the tensor's principal value of largest size. A coupling is the size of eQVzz/h, for the isotope's tabulated quadrupole moment Q (Stone, IAEA, INDC(NDS)-0833, 2021).", "Spin–orbit coupling is left out, which can move the gradients at and beside Ta. In our tests it moved some heavy elements' by next to nothing, and Bi's in Bi₂Se₃ by over half."], "caution": "Some of these results are doubtful; see the notes after them.", "values": {"sites": {"Zr": {"Vzz_1e21_V_per_m2": 1.39, "asymmetry": 0.0, "isotope": "91Zr", "quadrupole_coupling_size_MHz": 5.92, "highest_NQR_line_MHz": 1.78}, "Ta": {"Vzz_1e21_V_per_m2": 15.3, "asymmetry": 0.0, "Vzz_axis": "along c", "isotope": "181Ta", "quadrupole_coupling_size_MHz": 1174, "highest_NQR_line_MHz": 251}, "Ag": {"Vzz_1e21_V_per_m2": -3.96, "asymmetry": 0.0}}}, "structure": {"origin_choice": 2, "cell": {"a": 3.422, "c": 9.835}, "sites": [["Zr", "2c", 0.25, 0.25, 0.2463], ["Ta", "2c", 0.25, 0.25, 0.5757], ["Ag", "2c", 0.25, 0.25, 0.9241]], "relaxed_in": "r²SCAN", "starting_structure": "a calculated one from the Alexandria database"}, "ground_state": {"method": "r²SCAN", "program": "dft", "energy_above_hull_meV_per_atom": 39, "magnetic_order": "none"}, "notes_on_the_results": {"notes": ["By Löwdin's projections, Ta's d orbitals hold 4.16 electrons, and dxy + dx²−y² − (dxz + dyz)/2 − dz² is +0.02, with z along the axis of Vzz. These counts move charge from anions to cations, so they compare only between sites with like neighbours, and to about 0.03 electron. A positive imbalance makes Vzz more positive, but uneven p orbitals, which aren't counted, often outweigh it.", "At Zr and Ag, a coarser mesh of k-points may change the gradient by up to a quarter, or by 0.04 × 10²¹ V/m² where it is small."]}, "run_times": {"this_property": ["r²SCAN single point with electric field gradients (6 atoms, 3,468 k-points): 13 s on 16 vCPUs (AMD EPYC).", "r²SCAN single point with electric field gradients (6 atoms, 1,600 k-points): 23 s on 4 vCPUs (AMD EPYC).", "r²SCAN single point (6 atoms, 768 k-points): 16 s on 4 vCPUs (AMD EPYC).", "Together these used 6.1 vCPU-minutes."]}}